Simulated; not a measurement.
{"formula": "Ga2Te3", "space_group": "Imm2", "property": "Seebeck coefficient against doping and temperature", "of": {"carriers": "holes"}, "method": {"name": "Boltzmann equation at a constant relaxation time, on HSE06's bands with spin–orbit coupling, as our own script fitted them to its levels and r²SCAN's", "program": "The DFT code and BoltzTraP2 26.3.1", "known_error": "In our tests on 16 doped crystals with gaps under 1 eV in r²SCAN, it missed 66 measured coefficients by 20 μV/K in the median, and nine in ten by under 70."}, "notes": ["BoltzTraP2 interpolated the bands from 599 k-points that symmetry leaves distinct, and misses further points near the edges by about 1 meV.", "Each mass is that of one parabolic band with as many holes and the same conductivity or Seebeck coefficient. Those are of the holes alone, and count the undoped crystal's own among them.", "While one sign of carrier conducts, the coefficient depends on how the relaxation time changes with energy, and not on its length. The second set of values has scattering in proportion to the density of states, which in doped crystals missed measurements by more, nearly always falling short, and sometimes had the wrong sign.", "The highest power factor is sought among the dopings of 10¹⁷ to 10²¹ per cm³ that give the coefficient the carriers' own sign, and leave the Fermi level within 0.5 eV of the gap.", "Doping only moves the Fermi level in the static crystal's bands, which is crude at 10²¹ per cm³. Phonon drag and polarons are left out, and whether the crystal can be so doped or so heated isn't calculated.", "The remaining notes are on the crystal's structure and ground state.", "Without spin–orbit coupling, a narrow gap in r²SCAN+rVV10 of a compound of Sb, Te, Hg or Tl can be too wide as well as too narrow."], "caution": "Some of these results are doubtful; see the notes after them.", "structure": {"cell": {"a": 4.155, "b": 12.533, "c": 6.013}, "sites": [["Ga", "4d", 0, 0.1613, 0], ["Te", "2a", 0, 0, 0.2603], ["Te", "4d", 0, 0.3439, 0.2208]], "relaxed_in": "r²SCAN+rVV10", "starting_structure": "a calculated one from the Materials Project"}, "values": {"net_doping_per_cm3": [1e+18, 1e+19, 1e+20, 1e+21], "seebeck_coefficient_microvolt_per_K": {"300 K": [519, 324, 142, 22], "600 K": [596, 398, 204, 45], "900 K": [368, 434, 242, 69]}, "seebeck_coefficient_with_scattering_by_density_of_states_microvolt_per_K": {"300 K": [418, 234, 113, 6], "600 K": [548, 353, 174, 18], "900 K": [339, 398, 210, 36]}, "seebeck_coefficient_by_axis_microvolt_per_K": {"a": {"300 K": [522, 327, 143, 22], "600 K": [597, 399, 204, 47], "900 K": [462, 437, 243, 71]}, "b": {"300 K": [431, 242, 117, 39], "600 K": [580, 392, 222, 77], "900 K": [-602, 382, 283, 127]}, "c": {"300 K": [512, 318, 140, 18], "600 K": [592, 395, 201, 35], "900 K": [204, 425, 236, 52]}}, "conductivity_over_relaxation_time_1e18_per_ohm_m_s": {"300 K": [0.059, 0.58, 5.4, 37], "600 K": [0.051, 0.51, 4.9, 36], "900 K": [0.065, 0.46, 4.5, 34]}, "conductivity_over_relaxation_time_by_axis_1e18_per_ohm_m_s": {"a": {"300 K": [0.14, 1.4, 13, 90], "600 K": [0.12, 1.2, 12, 88], "900 K": [0.14, 1.1, 11, 84]}, "b": {"300 K": [0.0019, 0.017, 0.092, 1.2], "600 K": [0.0011, 0.011, 0.098, 1.2], "900 K": [0.0071, 0.011, 0.1, 1.3]}, "c": {"300 K": [0.035, 0.34, 3.0, 20], "600 K": [0.029, 0.29, 2.8, 19], "900 K": [0.042, 0.26, 2.5, 17]}}, "undoped_seebeck_coefficient_microvolt_per_K": {"600 K": -254, "900 K": -201}, "undoped_seebeck_coefficient_with_scattering_by_density_of_states_microvolt_per_K": {"600 K": -336, "900 K": -180}, "undoped_seebeck_coefficient_by_axis_microvolt_per_K": {"a": {"600 K": -22, "900 K": -11}, "b": {"600 K": -954, "900 K": -736}, "c": {"600 K": -512, "900 K": -390}}, "undoped_conductivity_over_relaxation_time_1e18_per_ohm_m_s": {"600 K": 0.0014, "900 K": 0.051}, "undoped_conductivity_over_relaxation_time_by_axis_1e18_per_ohm_m_s": {"a": {"600 K": 0.0026, "900 K": 0.092}, "b": {"600 K": 0.0004, "900 K": 0.017}, "c": {"600 K": 0.0013, "900 K": 0.044}}, "undoped_carriers_of_each_sign_per_cm3": {"600 K": 1e+16, "900 K": 4e+17}, "fermi_level_below_the_valence_band_top_eV": {"300 K": [-0.08, -0.02, 0.06, 0.31], "600 K": [-0.23, -0.11, 0.02, 0.3], "900 K": [-0.39, -0.22, -0.02, 0.29]}, "conductivity_mass_in_electron_masses": {"300 K": [0.48, 0.48, 0.53, 0.76], "600 K": [0.55, 0.55, 0.57, 0.78], "900 K": [0.61, 0.61, 0.63, 0.82]}, "seebeck_mass_in_electron_masses": {"300 K": [1.2, 1.2, 1.2, 0.72], "600 K": [1.1, 1.1, 1.1, 0.76], "900 K": [1.0, 1.0, 0.98, 0.79]}, "highest_power_factor_over_relaxation_time_1e10_W_per_m_K2_s": {"300 K": 11, "600 K": 21, "900 K": 30}, "doping_at_that_power_factor_per_cm3": {"300 K": 8e+19, "600 K": 2e+20, "900 K": 2e+20}, "seebeck_coefficient_at_that_power_factor_microvolt_per_K": {"300 K": 160, "600 K": 170, "900 K": 175}, "gap_of_these_bands_eV": 0.92}, "ground_state": {"method": "r²SCAN+rVV10", "program": "dft", "energy_above_hull_meV_per_atom": 11, "magnetic_order": "none"}, "notes_on_the_results": {"notes": ["The bands are r²SCAN's, corrected by a fit to HSE06's own levels at 53 k-points. Near the edges the fit misses a point that is left out of it by about 2 meV, on average.", "The bands have a gap of 0.92 eV, against a gap of 0.55 eV in r²SCAN with spin–orbit coupling. HSE06 was made self-consistent on a thin k-mesh, which can widen a narrow gap by about 0.05 eV.", "Within 0.3 eV of their top, the valence bands have maxima at Γ (one valley).", "The undoped crystal's own electrons and holes change the coefficient by 10 μV/K or more up to 10¹⁸ per cm³ at 900 K, and the second set's often at heavier doping and lower temperature too. Those values hang on the gap, and on giving electrons and holes the same relaxation time.", "The undoped values hang on the gap, and the coefficient above all on the assumption that electrons and holes have the same relaxation time. At 600 K they hold only for a perfect crystal, since a real one's defects can outnumber so few carriers. At 300 K the gap is too wide for the sums to give them.", "The values without an axis are for grains of all orientations side by side. It can conduct under 5% as well along b as it does at best, so the coefficient there is of little use, and a few carriers of the other sign can set it.", "The remaining notes are on the crystal's structure and ground state.", "The crystal lies 11 meV per atom above another structure of this formula, one from the Materials Project in space group Cc."]}, "run_times": {"this_property": ["r²SCAN single point, 2 runs (5 atoms): 10 s (64 k-points) and 16 s (243 k-points) on 4 vCPUs (AMD EPYC).", "r²SCAN single point with band energies, 2 runs (5 atoms, 135 k-points): 12 s (bands at 28 k-points) and 20 s (bands at 164 k-points) on 4 vCPUs (AMD EPYC).", "r²SCAN+SOC single point with band energies, 6 runs (5 atoms, 135 k-points): from 15 s (bands at 50 k-points) to 47 s (bands at 100 k-points) on 16 vCPUs, summing to 2.5 min.", "r²SCAN+SOC single point with band energies (5 atoms, 135 k-points, bands at 12 k-points): 15 s on 4 vCPUs (AMD EPYC).", "Gaussian-process model of a hybrid's correction to the bands, 3 runs: 2 to 3 s each on 4 vCPUs (Intel Xeon), summing to 8 s.", "HSE06+SOC single point with band energies, 2 runs (5 atoms, 36 k-points, light settings): 90 s (bands at 23 k-points) and 90 s (bands at 18 k-points) on 16 vCPUs (AMD EPYC).", "BoltzTraP2, band interpolation and Boltzmann transport (5 atoms, 10 bands, 599 irreducible k-points): 20 s on 4 vCPUs (Intel Xeon).", "BoltzTraP2, band interpolation and search for valleys (5 atoms, 10 bands, 599 irreducible k-points): 20 s on 4 vCPUs (Intel Xeon).", "Together these used 95 vCPU-minutes."]}}